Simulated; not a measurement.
{"formula": "SrGa2", "space_group": "P6/mmm", "property": "surface energy and work function", "of": {"face": "(1 0 -1 1)", "termination": "Ga, with Sr at 0.49 Å beneath it as cut"}, "method": {"name": "r²SCAN on a slab", "program": "dft", "known_error": "In our r²SCAN tests, work functions were 0.2 eV too low on average and up to 0.7 (37 faces of 16 crystals), and five elements' mean surface energies within 21% of measurement; compounds' are untested."}, "notes": ["Those differ slightly, which adds to the error of any difference between the runs, and can by itself fail a check.", "The surface stress is rough: in our test on one face of a metal, it went from 0.8 to 1.9 N/m with the mesh and the thickness.", "The cut breaks 22.9 Sr–Ga (3.45 Å) and 3.8 Ga–Ga (2.49 Å) bonds per nm², for the two new faces together.", "The slab is bare and stoichiometric. A learned potential (PET-OMat) chose its cut and starting positions, from which r²SCAN relaxed it. A reconstruction may have been missed, and no other thickness was tried."], "caution": "The crystal's structure or ground state is in some doubt; see the notes after the results.", "values": {"surface_energy_J_per_m2": 0.83, "work_function_eV": 3.36, "tensile_surface_stress_averaged_over_directions_N_per_m": 0.3, "outer_atoms_move_out_from_slab_middle_A": {"Ga": -0.22}}, "structure": {"cell": {"a": 4.313, "c": 4.78}, "sites": [["Sr", "1a", 0, 0, 0], ["Ga", "2d", "1/3", "2/3", 0.5]], "relaxed_in": "r²SCAN", "starting_structure": "a calculated one from the Materials Project", "slab": {"atoms": 15, "thickness_A": 14.7, "surface_cell": {"a": 4.31, "b": 6.44, "gamma": 70.4}}}, "ground_state": {"method": "r²SCAN", "program": "dft", "energy_above_hull_meV_per_atom": 0, "magnetic_order": "none"}, "notes_on_the_results": {"notes": ["The remaining notes are on the crystal's structure and ground state.", "Learned potentials relaxed some other structures of this formula and put them higher, and DFT didn't calculate them, so one may still be lower."]}, "run_times": {"this_property": ["The learned potential PET-OMat, first guess at the structure, which DFT may not use (3 atoms): 8 s on 4 vCPUs (Intel Xeon).", "The learned potential PET-OMat, screening and relaxations of candidate slabs, 3 runs (at most 112 atoms): from 24 s (1 face) to 1.7 min (12 faces) on 16 vCPUs, summing to 2.6 min.", "r²SCAN relaxation in a fixed cell, 2 runs (81 k-points, cell with vacuum): 22 s (9 atoms, 5 steps) and 87 s (15 atoms, 6 steps) on 4 vCPUs.", "r²SCAN relaxation in a fixed cell, 2 runs (cell with vacuum, 5 steps): 19 s (18 atoms, 45 k-points) and 37 s (24 atoms, 36 k-points) on 16 vCPUs (AMD EPYC).", "r²SCAN single point, 5 runs: from 5 s (3 atoms, 2,366 k-points) to 56 s (3 atoms, 3,887 k-points) on 4 vCPUs, summing to 3.0 min.", "r²SCAN single point, 2 runs: 10 s (6 atoms, 1,456 k-points) and 30 s (24 atoms, 78 k-points, cell with vacuum) on 16 vCPUs (AMD EPYC).", "r²SCAN single point (18 atoms, 104 k-points, cell with vacuum): 57 s on 16 vCPUs (AMD EPYC).", "Together these used 1.7 vCPU-hours.", "These runs were for 4 cuts of its faces together."]}}